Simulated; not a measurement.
{"formula": "Y3Pt2Sn3", "space_group": "Cmcm", "property": "Mössbauer parameters", "of": {"nucleus": "119Sn"}, "method": {"name": "r²SCAN", "program": "dft", "known_error": "In our tests its isomer shifts missed 27 measured ones by 0.12 mm/s on average, and its splittings were typically a quarter off, and too large for tin(II)."}, "notes": ["The parameters are for atoms at rest. Velocities are for the γ ray of 23.87 keV. The splitting has the sign of eQVzz, for the excited level's tabulated quadrupole moment Q of −132 mb (Stone, IAEA, INDC(NDS)-0833, 2021). A site's number counts its element's sites in the structure's order.", "The isomer shift is against CaSnO₃ or SnO₂, from the density at the nucleus by a straight line that is fitted to the measured shifts of 27 sites. How well it ranks similar crystals hasn't been tested.", "Spin–orbit coupling is left out, which can move the gradients at and beside Pt and Sn. In our tests it moved some heavy elements' by next to nothing, and Bi's in Bi₂Se₃ by over half."], "values": {"sites": {"Sn1": {"isomer_shift_mm_per_s": 1.65, "quadrupole_splitting_mm_per_s": -0.64, "Vzz_1e21_V_per_m2": 7.55, "asymmetry": 0.34, "Vzz_axis": "along c"}, "Sn2": {"isomer_shift_mm_per_s": 1.68, "quadrupole_splitting_mm_per_s": -1.35, "Vzz_1e21_V_per_m2": 16.2, "asymmetry": 0.13, "Vzz_axis": "at 76° to its shortest bond (to Pt)"}}, "mean_isomer_shift_mm_per_s": 1.67}, "structure": {"cell": {"a": 4.546, "b": 10.857, "c": 15.161}, "sites": [["Y", "4c", 0, 0.1454, 0.25], ["Y", "8f", 0, 0.4188, 0.1112], ["Pt", "8f", 0, 0.302, 0.609], ["Sn", "4c", 0, 0.853, 0.25], ["Sn", "8f", 0, 0.1283, 0.0331]], "relaxed_in": "r²SCAN", "starting_structure": "a guess, made by putting other elements into a known structure and scaling its cell"}, "ground_state": {"method": "r²SCAN", "program": "dft", "energy_above_hull_meV_per_atom": 20, "magnetic_order": "none"}, "notes_on_the_results": {"notes": ["By Löwdin's projections, Sn1's valence shell holds 1.34 s and 3.29 p electrons, of which the p orbital along the axis of Vzz holds 1.02 electrons, and the two across it 1.13 each on average; Sn2's valence shell holds 1.37 s and 3.03 p electrons, of which the p orbital along the axis of Vzz holds 0.87 electrons, and the two across it 1.08 each on average. These counts move charge from anions to cations, so they compare only between sites with like neighbours, and to about 0.03 electron. In our tests such counts followed large changes of a gradient, but not always those of about 10%. In a few test crystals an s electron was worth about +3.6 mm/s of shift, and a p electron −0.4."]}, "run_times": {"this_property": ["r²SCAN single point with electric field gradients, 2 runs (16 atoms): 14 s (288 k-points) and 18 s (480 k-points) on 16 vCPUs (AMD EPYC).", "r²SCAN single point (16 atoms, 288 k-points): 22 s on 16 vCPUs (AMD EPYC).", "Together these used 14 vCPU-minutes."]}}